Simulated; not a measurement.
{"formula": "MgRuIr6", "space_group": "P4/mmm", "property": "Mössbauer parameters", "of": {"nucleus": "193Ir"}, "method": {"name": "r²SCAN", "program": "dft", "known_error": "These runs use's own PAW data, which differ from the ground state's."}, "notes": ["Spin–orbit coupling is left out, which can move the gradients at and beside Ir. In our tests it moved some heavy elements' by next to nothing, and Bi's in Bi₂Se₃ by over half."], "caution": "Some of these results are doubtful; see the notes after them.", "values": {"sites": {"Ir1": {"isomer_shift_mm_per_s": 0.13, "quadrupole_splitting_mm_per_s": -0.85, "Vzz_1e21_V_per_m2": -5.52, "asymmetry": 0, "Vzz_axis": "along c"}, "Ir2": {"isomer_shift_mm_per_s": 0.52, "quadrupole_splitting_mm_per_s": -0.51, "Vzz_1e21_V_per_m2": -3.31, "asymmetry": 0, "Vzz_axis": "along c"}, "Ir3": {"isomer_shift_mm_per_s": 0.42, "quadrupole_splitting_mm_per_s": -0.9, "Vzz_1e21_V_per_m2": -5.78, "asymmetry": 0.18, "Vzz_axis": "at right angles to c"}}, "mean_isomer_shift_mm_per_s": 0.39}, "structure": {"cell": {"a": 3.838, "c": 7.729}, "sites": [["Mg", "1a", 0, 0, 0], ["Ru", "1b", 0, 0, 0.5], ["Ir", "1c", 0.5, 0.5, 0], ["Ir", "1d", 0.5, 0.5, 0.5], ["Ir", "4i", 0, 0.5, 0.2575]], "relaxed_in": "r²SCAN", "starting_structure": "a calculated one from the Alexandria database"}, "ground_state": {"method": "r²SCAN", "program": "dft", "energy_above_hull_meV_per_atom": 27, "magnetic_order": "none"}, "notes_on_the_results": {"notes": ["The parameters are for atoms at rest. Velocities are for the γ ray of 73 keV. The splitting has the sign of eQVzz, for the ground level's tabulated quadrupole moment Q of +751 mb (Stone, IAEA, INDC(NDS)-0833, 2021). A site's number counts its element's sites in the structure's order.", "At Ir2, a coarser mesh of k-points changes the quadrupole splitting by 0.04 mm/s.", "By Löwdin's projections in the DFT code, Ir1's d orbitals hold 8.09 electrons, and dxy + dx²−y² − (dxz + dyz)/2 − dz² is +0.22, with z along the axis of Vzz; Ir2's d orbitals hold 7.86 electrons, and dxy + dx²−y² − (dxz + dyz)/2 − dz² is −0.01, with z along the axis of Vzz; Ir3's d orbitals hold 7.94 electrons, and dxy + dx²−y² − (dxz + dyz)/2 − dz² is +0.07, with z along the axis of Vzz. These counts move charge from anions to cations, so they compare only between sites with like neighbours, and to about 0.03 electron. A positive imbalance makes Vzz more positive, but uneven p orbitals, which aren't counted, often outweigh it.", "The isomer shift is against Ir metal, from the density at the nucleus by a straight line that is fitted to the measured shifts of 7 sites. So few sites make the known error itself unsure, and five of them are complex ions, which we calculated in salts of our own choice."]}, "run_times": {"this_property": ["r²SCAN single point with electric field gradients (8 atoms, 3,388 k-points): 92 s on 4 vCPUs (Intel Xeon).", "r²SCAN single point with electric field gradients on a coarser k-mesh as a check (8 atoms, 1,620 k-points): 60 s on 4 vCPUs (Intel Xeon).", "r²SCAN single point (8 atoms, 810 k-points): 24 s on 4 vCPUs (AMD EPYC).", "Together these used 12 vCPU-minutes."]}}